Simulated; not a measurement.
{"formula": "AuGeTe", "space_group": "Pmn2_1", "property": "Bader charges", "method": {"name": "r²SCAN+rVV10, with Bader's analysis of the density", "program": "our DFT code", "known_error": "In our tests on over 100 crystals, our DFT code's and VASP's mean charges of an element differed by 0.01 e in the median, and by about 0.3 e at most, in perchlorates, where our DFT code's match a calculation with all the electrons."}, "notes": ["A Bader charge is not an oxidation state: in a salt it's usually smaller, and in an alloy it also counts how the atoms share the space.", "Our own script averages the atoms' charges, and gives any maximum of the density on a bond between two like atoms of a non-metal or metalloid to those atoms.", "Electrons between the atoms, as in an electride, count as an atom's unless the density has a maximum there.", "The values leave out spin–orbit coupling."], "values": {"mean_charges_e": {"Au": -0.47, "Ge": 0.54, "Te": -0.08}, "mean_basin_volumes_Å3": {"Au": 24.7, "Ge": 17.9, "Te": 34.1}}, "structure": {"cell": {"a": 4.167, "b": 8.389, "c": 4.39}, "sites": [["Au", "2a", 0, 0.1867, 0], ["Ge", "2a", 0, 0.892, 0.2027], ["Te", "2a", 0, 0.659, 0.7854]], "relaxed_in": "r²SCAN+rVV10", "starting_structure": "a calculated one from the Alexandria database"}, "ground_state": {"method": "r²SCAN+rVV10", "program": "our DFT code", "energy_above_hull_meV_per_atom": 38, "magnetic_order": "none"}, "run_times": {"this_property": ["Our DFT code, r²SCAN+rVV10 single point with Bader charges (6 atoms, 576 k-points): 40 s on 4 vCPUs (AMD EPYC)."]}}